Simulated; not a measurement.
{"formula": "ZrNiH3", "space_group": "Cmcm", "property": "vacancy", "of": {"defect": "Ni vacancy", "charge": 0}, "method": {"name": "r²SCAN supercell, relaxed in a fixed cell", "program": "dft", "known_error": "In 25 pure metals the vacancy's energy was 0.3 eV from the measured one on average and up to 1.1 eV off; no alloy or metallic compound was checked, and of magnetic compounds only two oxides, whose O vacancies were 0.3 and 0.9 eV too high."}, "notes": ["It is in a supercell of 100 atoms that repeats every 10.2 Å.", "In the compound the chemical potential of Ni is at most its element's, and wherever it is lower, the vacancy costs less by as much."], "structure": {"cell": {"a": 3.503, "b": 10.458, "c": 4.3}, "sites": [["Zr", "4c", 0, 0.1386, 0.25], ["Ni", "4c", 0, 0.4306, 0.25], ["H", "4c", 0, 0.9308, 0.25], ["H", "8f", 0, 0.3133, 0.501]], "relaxed_in": "r²SCAN", "starting_structure": "a calculated one from the Materials Project"}, "values": {"formation_energy_with_its_atom_put_in_its_element_eV": 1.14, "the_same_with_no_atom_moved_eV": 1.38, "element_as": "ferromagnetic fcc Ni (space group Fm-3m)", "change_of_net_moment_muB": 0.0}, "ground_state": {"method": "r²SCAN", "program": "dft", "energy_above_hull_meV_per_atom": 0, "magnetic_order": "none"}, "notes_on_the_results": {"notes": ["Relaxing moves the nearest atoms: 4 H by 0.05 Å outwards on average.", "A learned potential (PET-OMat) gave DFT its first guess, and found no other low minimum by pushing the atoms around this vacancy."]}, "run_times": {"this_property": ["The learned potential PET-OMat, relaxations of a supercell with a vacancy (99 atoms, 1 defect position): 67 s on 16 vCPUs (AMD EPYC).", "r²SCAN relaxation in a fixed cell, 2 runs (24 k-points, 5 steps): 27 s (99 atoms) and 57 s (100 atoms) on 16 vCPUs.", "r²SCAN single point, 5 runs: from 31 s (99 atoms, 24 k-points) to 3.5 min (99 atoms, 192 k-points) on 16 vCPUs (Intel Xeon), summing to 7.2 min.", "r²SCAN single point (10 atoms, 240 k-points): 8 s on 4 vCPUs (Intel Xeon).", "Together these used 2.6 vCPU-hours.", "Its runs, timed or not, include those on the perfect crystal, but not any shared ones behind its element's energy."]}}